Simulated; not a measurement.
{"formula": "SrCaSiS4", "space_group": "P2_1/m", "property": "elastic stiffness", "method": {"name": "r²SCAN, from the stresses under small strains with the atoms relaxed, at 0 K", "program": "dft", "known_error": "In our tests of r²SCAN on semiconductors and insulators without moments, the bulk modulus was typically 6% from the measured one (167 crystals), and the shear modulus 4%, mostly too high (57)."}, "notes": ["The remaining notes are on the crystal's structure and ground state.", "The gap in r²SCAN is typically 20 to 30% too narrow, by our tests."], "caution": "Some of these results are doubtful; see the notes after them.", "structure": {"cell": {"a": 6.512, "b": 6.625, "c": 8.016, "beta": 107.67}, "sites": [["Sr", "2e", 0.2359, 0.25, 0.4332], ["Ca", "2e", 0.2757, 0.25, 0.9479], ["Si", "2e", 0.7278, 0.25, 0.8103], ["S", "2e", 0.9121, 0.25, 0.0754], ["S", "2e", 0.9187, 0.25, 0.6375], ["S", "4f", 0.4888, 0.502, 0.2447]], "relaxed_in": "r²SCAN", "starting_structure": "a calculated one from the Alexandria database"}, "values": {"bulk_modulus_GPa": null, "shear_modulus_GPa": null, "young_modulus_GPa": null, "poisson_ratio": null, "elastically_stable": null, "elastic_constants_GPa": null, "density_g_per_cm3": 2.86}, "ground_state": {"method": "r²SCAN", "program": "dft", "energy_above_hull_meV_per_atom": 11, "magnetic_order": "none"}, "notes_on_the_results": {"notes": ["Two cells with opposite strains lie on average 0.06 meV per atom lower than they would if their stress were linear in the strain, so the stresses give no reliable elastic constants. That happens where the structure is a shallow saddle at 0 K, so that a small strain of either sign tips its atoms off their places.", "A linear fit to the stresses all the same gives, in GPa, C₁₁ = 81.8, C₁₂ = 20.0, C₁₃ = 29.1, C₂₂ = 63.9, C₂₃ = 18.5, C₃₃ = 89.0, C₄₄ = 16.7, C₅₅ = 32.4, C₆₆ = −4.8, C₁₅ = −13.6, C₂₅ = 1.5, C₃₅ = 5.5, C₄₆ = −1.3 (atoms relaxed under strains of about 1%, x along a and y in the plane of a and b). By those the crystal would be mechanically unstable, but such a fit can't show that it is. These numbers may be far off, and don't count as results."]}, "run_times": {"this_property": ["r²SCAN relaxation in a fixed cell for the elastic constants, 9 runs (14 atoms, 60 k-points): from 8 s (3 steps) to 41 s (6 steps) on 16 vCPUs (AMD EPYC), summing to 2.5 min."]}}